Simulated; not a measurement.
{"formula": "C16H10ClNO2", "space_group": "P-1", "property": "orbital make-up of the electronic states", "method": {"name": "r²SCAN+rVV10, with Löwdin's projections of the states", "program": "our DFT code", "known_error": "In our tests on 61 crystals, our DFT code and VASP agreed within 0.05 eV on a centre and 1 point on a share nine times in ten, but another choice of orbitals often changes a share by 10 to 60% of itself, and typically moves a centre by 0.1 eV, or by 0.3 for an early metal's d and 0.7 for a metal's p."}, "notes": ["Our DFT code projects the states on free atoms' orbitals, made orthogonal by Löwdin's method, and our own script averages over energy, so counts and shares are approximate.", "A shell's centre is the mean energy of the middle 80% of its filled states, over all its element's atoms, and its marks are the means around their 10% and 90% points. Its count includes its share of the bonds, so a formally empty shell has one too.", "What a shell has below the lowest energy that is counted, as in the 2s bands of N, O and F, is left out, so its count can be short.", "Energies are from the valence-band top, and states are counted down to −12 eV. A shell may have gaps between its marks, so its centre is a mean and needn't be a level. Weight in a distant band can pull a mark far out, and the centre too.", "The shares of the highest filled and the lowest empty state are means over any states that are degenerate with them. Those within 0.3 eV can differ, since a flatter band nearby can outweigh that state.", "The rest of the states lies in shells that aren't named, such as most elements' outer s, or in no orbital, as between the atoms.", "The remaining notes are on the crystal's structure and ground state.", "In a crystal of molecules, the gap in r²SCAN+rVV10 was typically 35 to 45% narrower than by G₀W₀ in our tests."], "values": {"filled_shells": {"C 2p": {"electrons_per_atom": 2.7, "centre_eV": -4.61, "lower_mark_eV": -9.2, "upper_mark_eV": -0.7}, "H 1s": {"electrons_per_atom": 0.7, "centre_eV": -5.44, "lower_mark_eV": -9.3, "upper_mark_eV": -2.8}, "O 2p": {"electrons_per_atom": 4.3, "centre_eV": -3.99, "lower_mark_eV": -8.0, "upper_mark_eV": -1.0}, "N 2p": {"electrons_per_atom": 3.6, "centre_eV": -3.5, "lower_mark_eV": -9.5, "upper_mark_eV": -0.9}, "Cl 3p": {"electrons_per_atom": 5.0, "centre_eV": -3.07, "lower_mark_eV": -6.4, "upper_mark_eV": -1.1}}, "shares_within_0.3_eV_of_the_valence_band_top_percent": {"C 2p": 79, "O 2p": 11, "Cl 3p": 5, "N 2p": 4, "the rest": 1}, "shares_within_0.3_eV_of_the_conduction_band_bottom_percent": {"C 2p": 83, "O 2p": 12, "N 2p": 1, "Cl 3p": 1, "the rest": 3}, "shares_of_the_highest_filled_state_percent": {"C 2p": 82, "O 2p": 11, "N 2p": 3, "Cl 3p": 3, "the rest": 1}, "shares_of_the_lowest_empty_state_percent": {"C 2p": 82, "O 2p": 15, "the rest": 3}}, "structure": {"cell": {"a": 7.298, "b": 7.86, "c": 12.269, "alpha": 77.51, "beta": 86.72, "gamma": 63.73}, "sites": [["C", "2i", 0.0121, 0.2934, 0.3238], ["C", "2i", 0.0403, 0.6938, 0.5655], ["C", "2i", 0.0845, 0.1686, 0.5238], ["C", "2i", 0.1076, 0.5643, 0.7752], ["C", "2i", 0.1297, 0.7375, 0.0619], ["C", "2i", 0.1448, 0.8035, 0.1557], ["C", "2i", 0.1933, 0.1361, 0.3059], ["C", "2i", 0.2353, 0.4763, 0.9549], ["C", "2i", 0.2522, 0.5441, 0.0548], ["C", "2i", 0.2639, 0.0157, 0.5036], ["C", "2i", 0.2832, 0.6773, 0.2431], ["C", "2i", 0.314, 0.227, 0.8495], ["C", "2i", 0.319, -0.0007, 0.3945], ["C", "2i", 0.3298, 0.2842, 0.9493], ["C", "2i", 0.3911, 0.4182, 0.1436], ["C", "2i", 0.405, 0.485, 0.2369], ["H", "2i", 0.0214, 0.8336, -0.0062], ["H", "2i", 0.0406, 0.1824, 0.6085], ["H", "2i", 0.0469, 0.9526, 0.1614], ["H", "2i", 0.2363, 0.1259, 0.2208], ["H", "2i", 0.2963, 0.7279, 0.3162], ["H", "2i", 0.3617, 0.9103, 0.5736], ["H", "2i", 0.42, 0.17, 0.0185], ["H", "2i", 0.4615, 0.8832, 0.3778], ["H", "2i", 0.4904, 0.2689, 0.1399], ["H", "2i", 0.5129, 0.3872, 0.3053], ["O", "2i", 0.1951, 0.3802, 0.762], ["O", "2i", 0.3877, 0.0658, 0.8295], ["N", "2i", 0.1199, 0.6179, 0.8656], ["Cl", "2i", 0.2704, 0.5165, 0.5333]], "relaxed_in": "r²SCAN+rVV10", "starting_structure": "a measured one from the Crystallography Open Database"}, "ground_state": {"method": "r²SCAN+rVV10", "program": "our DFT code", "energy_above_hull_meV_per_atom": 278, "magnetic_order": "none"}, "run_times": {"this_property": ["Our DFT code, r²SCAN+rVV10 single point with density of states (60 atoms, 48 k-points, 360-point k-mesh for the density of states): 2.8 min on 16 vCPUs (AMD EPYC)."]}}